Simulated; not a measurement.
{"formula": "MnIr3Al2", "space_group": "P4/mmm", "property": "Mössbauer parameters", "of": {"nucleus": "193Ir"}, "method": {"name": "r²SCAN", "program": "dft", "known_error": "These runs use the DFT code's usual PAW data, as the ground state did."}, "notes": ["The hyperfine field rests on the calculated magnetic order, leaves out its orbital and dipolar parts, which can be as large, and isn't given as a value. It has hardly been tested at this nucleus, and may be several times off.", "Spin–orbit coupling is left out, which can move the gradients at and beside Ir. In our tests it moved some heavy elements' by next to nothing, and Bi's in Bi₂Se₃ by over half.", "The gradients are those of the magnetic state, whose order, uneven filling of the orbitals or slight distortion can give a site a gradient or an asymmetry that the structure's symmetry forbids.", "The remaining notes are on the crystal's structure and ground state.", "r²SCAN can give a metal moments that are too large, or that the real one lacks, and can choose the wrong order."], "caution": "Some of these results are doubtful; see the notes after them.", "values": {"sites": {"Ir1": {"isomer_shift_mm_per_s": -0.55, "quadrupole_splitting_mm_per_s": -1.02, "Vzz_1e21_V_per_m2": -6.63, "asymmetry": 0, "Vzz_axis": "along c", "contact_hyperfine_field_T": null}, "Ir2": {"isomer_shift_mm_per_s": -0.27, "quadrupole_splitting_mm_per_s": 0.78, "Vzz_1e21_V_per_m2": 5.05, "asymmetry": 0, "Vzz_axis": "along c", "contact_hyperfine_field_T": null}}, "mean_isomer_shift_mm_per_s": -0.36}, "structure": {"cell": {"a": 3.009, "c": 9.052}, "sites": [["Mn", "1a", 0, 0, 0], ["Ir", "1d", 0.5, 0.5, 0.5], ["Ir", "2h", 0.5, 0.5, 0.175], ["Al", "2g", 0, 0, 0.3324]], "relaxed_in": "r²SCAN", "starting_structure": "a calculated one from the Alexandria database"}, "ground_state": {"method": "r²SCAN", "program": "dft", "energy_above_hull_meV_per_atom": 15, "magnetic_order": "antiferromagnetic"}, "notes_on_the_results": {"notes": ["The parameters are for atoms at rest. Velocities are for the γ ray of 73 keV. The splitting has the sign of eQVzz, for the ground level's tabulated quadrupole moment Q of +751 mb (Stone, IAEA, INDC(NDS)-0833, 2021). A site's number counts its element's sites in the structure's order.", "At Ir1, a coarser mesh of k-points changes the quadrupole splitting by 0.18 mm/s.", "At Ir1 the calculation gives a contact hyperfine field of zero.", "At Ir2 the calculation gives a contact hyperfine field of size 82.1 T.", "By Löwdin's projections in the DFT code, Ir1's d orbitals hold 8.19 electrons, and dxy + dx²−y² − (dxz + dyz)/2 − dz² is +0.01, with z along the axis of Vzz; Ir2's d orbitals hold 8.20 electrons, and dxy + dx²−y² − (dxz + dyz)/2 − dz² is +0.02, with z along the axis of Vzz. These counts move charge from anions to cations, so they compare only between sites with like neighbours, and to about 0.03 electron. A positive imbalance makes Vzz more positive, but uneven p orbitals, which aren't counted, often outweigh it.", "The isomer shift is against Ir metal, from the density at the nucleus by a straight line that is fitted to the measured shifts of 7 sites. So few sites make the known error itself unsure, and five of them are complex ions, which we calculated in salts of our own choice.", "The remaining notes are on the crystal's structure and ground state.", "The crystal lies 15 meV per atom above another structure of this formula, one built by analogy with a form of MnNi₃Al₂, in space group P-3m1.", "A non-collinear magnetic order, of which none was calculated, is likely to be lower."]}, "run_times": {"this_property": ["r²SCAN single point with electric field gradients (12 atoms, 1,156 k-points, spin-polarised): 5.0 min on 4 vCPUs (Intel Xeon).", "r²SCAN single point with electric field gradients on a coarser k-mesh as a check (12 atoms, 512 k-points, spin-polarised): 2.3 min on 4 vCPUs (Intel Xeon).", "r²SCAN single point (12 atoms, 512 k-points, spin-polarised): 19 s on 16 vCPUs (Intel Xeon).", "Together these used 35 vCPU-minutes."]}}